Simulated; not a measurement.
{"material": "Fm-3m NdS(100) on Pm-3m HfRu(100)", "family": "joints between two conductors", "design": {"substrate": "HfRu", "film": "NdS", "fit": 1}, "method": "One abrupt interface between two stoichiometric slabs in vacuum, at 0 K, with the film strained to the substrate. Indices are on the axes of each space group's standard setting. Each crystal was relaxed beforehand in r²SCAN+rVV10 in VASP. The learned potential PET-MAD ranked its faces and endings, and with D3 chose the arrangement, and but for magnetic metals and some other magnets set the film's thinning and inner displacements and each slab's far face, which DFT holds as they are. r²SCAN+rVV10 in our DFT code (PAW, 480 eV, dipole correction) relaxed up to 6 Å on each side of the interface, and the same atoms of each slab alone, for up to three pairs of endings. The values are those of the pair with the highest work of separation less the cost of its two cuts, which is the potential's less what the bare slabs gain in DFT.", "check_against_measurements": {"summary": "The works were compared with published values for 30 pairs. The 6 pairs of solid elements, whose values rest on estimated surface energies, were 0.27 J/m² off (root mean square), but the 24 of a metal on a carbide, nitride or boride, mostly measured as liquid drops and then raised by 28% (the median by which the solid metals' calculated surface energies exceed their liquids' measured surface tensions), were 1.3 J/m² too high on average, and their differences hardly beat predicting none (1.15 against 1.26 J/m²). The work functions of 41 faces, nearly all of elements, were 0.31 eV off, and 0.11 eV too low on average. Works between other compounds, and the distance, are unchecked. About a fifth of the library was added after this comparison: most of its magnets, ordered alloys and semimetals, every crystal of over 24 atoms, and those with Pr, Nd or a noble gas.", "properties": {"work of separation": {"bar": "missed, with an error in a change of 1.18 J/m², against a bar of 0.45 and 1.44 for predicting no change", "least_change_taken_as_resolved": "1.45 J/m²"}, "contact potential": {"bar": "missed, with an error in a change of 0.41 eV, against a bar of 0.30 and 0.82 for predicting no change", "least_change_taken_as_resolved": "0.45 eV"}}}, "warnings": ["The 4f electrons of Nd are held in the core, as for a trivalent atom, by pslibrary's PAW files with an added f projector that was set by agreement with VASP.", "Nothing tests how far the two crystals would react in time, or whether this interface could be grown. Other faces, endings or oxygen contents can give very different values."], "substrate": {"formula": "HfRu", "space_group": "Pm-3m", "lattice_lengths_A": [3.219, 3.219, 3.219], "face": "(100)", "cells_in_the_ending": 1, "outer_planes_before_relaxing": "Ru, Hf at 1.6 Å", "on_the_relaxed_bare_face": "each element's outermost atom lies at a depth of 0.0 Å for Ru and 1.3 Å for Hf", "bare_work_function_eV": 4.01}, "film": {"formula": "NdS", "space_group": "Fm-3m", "lattice_lengths_A": [5.735, 5.735, 5.735], "face": "(100)", "cells_in_the_ending": 1, "outer_planes_before_relaxing": "NdS, NdS at 2.9 Å", "on_the_relaxed_bare_face": "each element's outermost atom lies at a depth of 0.0 Å for S and 0.3 Å for Nd", "note": "The lattice lengths are the unstrained crystal's, and the bare levels the strained film's.", "bare_work_function_eV": 2.28}, "fit": "5 cells of NdS(100) on 8 of HfRu(100), with [031] along [011], in 82.9 Å² and 114 atoms; the film is strained by +0.4% and +0.4% in the plane and +0.1% along its normal", "values": {"work_of_separation_J_per_m2": 2.47, "shortest_distance_across_A": 2.37, "contact_potential_eV": -1.73}, "standard_errors": {}, "definitions": {"work_of_separation_J_per_m2": "The energy to part the interface into two relaxed slabs, with the film still strained.", "shortest_distance_across_A": "The shortest distance between an atom of the substrate and one of the film.", "contact_potential_eV": "The film's work function less the substrate's, on the bare faces that join."}, "search": ["the learned potential PET-MAD, with D3's dispersion, relaxed 32 placings of 2 pairs of endings, and has a work of separation of 2.88 J/m² for this one", "HfRu ends, before relaxing and in one cell of its face, in Ru, Hf at 1.6 Å", "NdS ends, before relaxing and in one cell of its face, in NdS, NdS at 2.9 Å", "the potential has no spin, and was given La in place of Nd"], "other_endings": ["in the same DFT with HfRu ending in Hf, Ru at 1.6 Å, which ranks 0.92 J/m² behind: contact potential −2.12 eV and work of separation 1.56 J/m², with a bare work function of 4.40 eV for HfRu and S–Hf nearest across (its joined cell's furthest atom, of Hf, moved 0.33 Å)"], "bonding": "shortest distance across 2.37 Å (S–Ru, the film's atom first); contacts within 1.17 times their covalent radii and 0.7 Å of both atoms' shortest: S–Ru 8.4 per nm² at 2.37–2.73 Å, Nd–Ru 10.9 per nm² at 2.59–3.20 Å, Nd–Hf 1.2 per nm² at 3.57 Å", "structure": {"cell_A": [[6.439, 6.439, 0.0], [-6.439, 6.439, 0.0], [0.0, 0.0, 38.4]], "symbols": "Hf Ru Hf Ru Hf Ru Hf Ru Hf Ru Hf Ru Hf Ru Hf Ru Hf Ru Hf Ru Hf Ru Hf Ru Hf Ru Hf Ru Hf Ru Hf Ru Hf Ru Hf Ru Hf Ru Hf Ru Hf Ru Hf Ru Hf Ru Hf Ru Hf Ru Hf Ru Hf Ru Hf Ru Hf Ru Hf Ru Hf Ru Hf Ru Nd S Nd S Nd S Nd S Nd S Nd S Nd S Nd S Nd S Nd S Nd S Nd S Nd S Nd S Nd S Nd S Nd S Nd S Nd S Nd S Nd S Nd S Nd S Nd S Nd S", "substrate_atoms": 64, "positions_from_the_learned_potential_A": [[-3.22, 3.22, 6.5], [-1.61, 4.83, 8.04], [-3.22, 3.22, 9.73], [-1.61, 4.83, 11.33], [3.22, 9.66, 12.99], [-1.61, 4.83, 14.53], [3.25, 9.62, 16.28], [-1.72, 4.97, 17.68], [-3.22, 6.44, 6.5], [-1.61, 8.05, 8.04], [-3.22, 6.44, 9.73], [-1.61, 8.05, 11.33], [-3.22, 6.44, 12.95], [-1.6, 8.06, 14.52], [-3.18, 6.47, 16.13], [-1.69, 8.2, 17.65], [0.0, 0.0, 6.5], [-4.83, 8.05, 8.04], [-6.44, 6.44, 9.73], [1.61, 1.61, 11.33], [-0.0, 0.0, 12.97], [1.59, 1.62, 14.5], [-0.03, 12.82, 16.19], [1.59, 1.61, 17.47], [0.0, 3.22, 6.5], [1.61, 4.83, 8.04], [0.0, 3.22, 9.73], [1.61, 4.83, 11.33], [-0.0, 3.22, 12.98], [1.59, 4.84, 14.55], [-0.07, 3.25, 16.24], [1.47, 4.76, 17.73], [0.0, 6.44, 6.5], [1.61, 8.05, 8.04], [0.0, 6.44, 9.73], [1.61, 8.05, 11.33], [0.0, 6.44, 12.99], [1.62, 8.05, 14.57], [0.0, 6.48, 16.29], [1.66, 8.08, 17.77], [0.0, 9.66, 6.5], [1.61, 11.27, 8.04], [0.0, 9.66, 9.73], [1.61, 11.27, 11.33], [0.0, 9.66, 12.98], [1.61, 11.26, 14.52], [0.05, 9.66, 16.26], [-4.66, 4.94, 17.63], [3.22, 3.22, 6.5], [-1.61, 11.27, 8.04], [-3.22, 9.66, 9.73], [4.83, 4.83, 11.33], [3.22, 3.22, 12.96], [4.83, 4.83, 14.53], [3.2, 3.26, 16.17], [-1.63, 11.14, 17.67], [3.22, 6.44, 6.5], [4.83, 8.05, 8.04], [3.22, 6.44, 9.73], [-1.61, 1.61, 11.33], [3.22, 6.44, 12.99], [4.82, 8.04, 14.55], [3.2, 6.42, 16.3], [4.94, 7.86, 17.72], [3.21, 5.66, 31.64], [-1.94, 9.52, 31.9], [-1.94, 9.52, 28.83], [3.21, 5.66, 28.81], [3.21, 5.65, 25.88], [-1.94, 9.51, 25.88], [-1.94, 9.51, 22.88], [0.63, 10.81, 22.9], [3.22, 5.76, 19.8], [-1.95, 9.5, 19.84], [0.64, 10.81, 31.64], [1.93, 8.23, 31.9], [1.93, 8.23, 28.83], [0.64, 10.81, 28.81], [0.64, 10.8, 25.88], [1.92, 8.22, 25.88], [1.92, 8.23, 22.98], [-1.94, 3.09, 22.9], [0.53, 10.78, 19.85], [1.89, 8.27, 20.16], [-4.51, 8.23, 31.64], [-3.22, 5.66, 31.9], [-3.22, 5.66, 28.83], [-4.51, 8.23, 28.81], [-4.51, 8.22, 25.88], [-3.23, 5.65, 25.88], [-3.23, 5.65, 22.88], [-0.66, 6.94, 22.88], [-4.49, 8.21, 19.81], [-3.25, 5.59, 19.84], [-0.65, 6.94, 31.64], [0.64, 4.37, 31.9], [0.64, 4.37, 28.83], [-0.65, 6.94, 28.81], [-0.65, 6.94, 25.88], [0.64, 4.36, 25.88], [0.65, 4.37, 22.95], [3.22, 5.65, 22.89], [-0.59, 6.85, 19.8], [0.72, 4.34, 20.1], [-1.94, 3.08, 31.64], [5.79, 6.94, 31.9], [5.79, 6.94, 28.83], [-1.94, 3.08, 28.81], [-1.94, 3.07, 25.88], [5.79, 6.94, 25.88], [5.78, 6.95, 22.94], [-4.51, 8.22, 22.87], [-1.98, 3.1, 19.85], [5.76, 7.02, 20.08]], "relaxed_positions_A": [[-3.22, 3.22, 6.5], [-1.61, 4.83, 8.04], [-3.22, 3.22, 9.73], [-1.61, 4.83, 11.33], [3.22, 9.65, 12.98], [-1.61, 4.83, 14.52], [3.25, 9.61, 16.25], [-1.73, 4.97, 17.63], [-3.22, 6.44, 6.5], [-1.61, 8.05, 8.04], [-3.22, 6.44, 9.73], [-1.61, 8.05, 11.33], [-3.22, 6.44, 12.95], [-1.61, 8.06, 14.52], [-3.21, 6.49, 16.13], [-1.7, 8.19, 17.62], [0.0, 0.0, 6.5], [-4.83, 8.05, 8.04], [-6.44, 6.44, 9.73], [1.61, 1.61, 11.33], [-0.01, -0.0, 12.95], [1.59, 1.61, 14.47], [-0.03, 12.8, 16.16], [1.49, 1.57, 17.43], [0.0, 3.22, 6.5], [1.61, 4.83, 8.04], [0.0, 3.22, 9.73], [1.61, 4.83, 11.33], [-0.01, 3.22, 12.97], [1.59, 4.83, 14.54], [-0.07, 3.24, 16.22], [1.45, 4.76, 17.68], [0.0, 6.44, 6.5], [1.61, 8.05, 8.04], [0.0, 6.44, 9.73], [1.61, 8.05, 11.33], [-0.0, 6.44, 12.98], [1.61, 8.04, 14.55], [-0.01, 6.48, 16.28], [1.67, 8.07, 17.71], [0.0, 9.66, 6.5], [1.61, 11.27, 8.04], [0.0, 9.66, 9.73], [1.61, 11.27, 11.33], [0.0, 9.65, 12.97], [1.61, 11.25, 14.5], [0.04, 9.65, 16.24], [-4.67, 4.91, 17.53], [3.22, 3.22, 6.5], [-1.61, 11.27, 8.04], [-3.22, 9.66, 9.73], [4.83, 4.83, 11.33], [3.21, 3.22, 12.96], [4.82, 4.82, 14.52], [3.16, 3.23, 16.19], [-1.6, 11.11, 17.63], [3.22, 6.44, 6.5], [4.83, 8.05, 8.04], [3.22, 6.44, 9.73], [-1.61, 1.61, 11.33], [3.21, 6.43, 12.98], [4.81, 8.04, 14.53], [3.19, 6.39, 16.29], [4.93, 7.84, 17.65], [3.31, 5.7, 31.4], [-1.84, 9.57, 31.66], [-1.84, 9.57, 28.59], [3.31, 5.7, 28.58], [3.31, 5.7, 25.64], [-1.85, 9.56, 25.64], [-1.84, 9.55, 22.68], [0.72, 10.85, 22.79], [3.32, 5.85, 19.81], [-1.81, 9.58, 19.71], [0.73, 10.85, 31.4], [2.02, 8.28, 31.66], [2.02, 8.28, 28.59], [0.73, 10.85, 28.58], [0.73, 10.85, 25.64], [2.02, 8.27, 25.64], [2.0, 8.27, 22.79], [-1.84, 3.13, 22.79], [0.63, 10.86, 19.91], [1.96, 8.33, 20.05], [-4.42, 8.28, 31.4], [-3.13, 5.7, 31.66], [-3.13, 5.7, 28.59], [-4.42, 8.28, 28.58], [-4.42, 8.27, 25.64], [-3.13, 5.7, 25.64], [-3.14, 5.69, 22.69], [-0.57, 6.97, 22.75], [-4.26, 8.26, 19.91], [-3.15, 5.59, 19.7], [-0.56, 6.99, 31.4], [0.73, 4.42, 31.66], [0.73, 4.42, 28.59], [-0.56, 6.99, 28.58], [-0.56, 6.98, 25.64], [0.73, 4.41, 25.64], [0.74, 4.41, 22.77], [3.32, 5.7, 22.75], [-0.48, 6.85, 19.81], [0.85, 4.35, 19.99], [-1.84, 3.13, 31.4], [5.88, 6.99, 31.66], [5.88, 6.99, 28.59], [-1.84, 3.13, 28.58], [-1.85, 3.12, 25.64], [5.88, 6.98, 25.64], [5.89, 7.0, 22.72], [-4.42, 8.27, 22.79], [-1.87, 3.14, 19.9], [5.91, 7.11, 19.85]], "largest_force_eV_per_A": 0.035}, "run_times": ["structure search with the learned potential PET-MAD and D3 (114 atoms): 153 s on 16 vCPUs (AMD EPYC).", "r²SCAN+rVV10 relaxation of a slab in our DFT code, 2 runs (114 atoms): 1,680 to 3,996 s each on 16 vCPUs (AMD EPYC).", "r²SCAN+rVV10 single point of a slab in our DFT code, 5 runs (50 to 114 atoms): 33 to 409 s each on 16 vCPUs (AMD EPYC).", "r²SCAN+rVV10 relaxation of a slab in our DFT code, 4 runs (50 to 114 atoms): 41 to 424 s each on 16 vCPUs (AMD EPYC)."]}